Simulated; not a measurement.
{"formula": "TaWSe4", "space_group": "Pm", "property": "a calculation that gave no result", "of": {"calculation": "a fit to the energies of spin orders", "settings": {"transition": "Néel"}}, "method": {"name": "a fit to the energies of spin orders, for the crystal as relaxed in r²SCAN+rVV10", "program": "The DFT code for the ground state"}, "notes": ["The remaining notes are on the crystal's structure and ground state.", "With spin–orbit coupling a gap in r²SCAN+rVV10 is usually too narrow, so it needn't be nearer the real one than the gap without.", "r²SCAN+rVV10 can choose the wrong magnetic order, or give one to a crystal that really has none."], "caution": "The crystal's structure or ground state is in some doubt; see the notes after the results.", "structure": {"cell": {"a": 5.863, "b": 3.383, "c": 6.744, "beta": 106.97}, "sites": [["Ta", "1a", 0, 0, 0], ["W", "1b", 0.4828, 0.5, 0.9997], ["Se", "1a", 0.5702, 0, 0.7479], ["Se", "1a", 0.739, 0, 0.2515], ["Se", "1b", 0.0718, 0.5, 0.7375], ["Se", "1b", 0.2479, 0.5, 0.2614]], "relaxed_in": "r²SCAN+rVV10", "starting_structure": "a calculated one from the Open Quantum Materials Database"}, "ground_state": {"method": "r²SCAN+rVV10", "program": "dft", "energy_above_hull_meV_per_atom": 12, "magnetic_order": "antiferromagnetic"}, "notes_on_the_results": {"notes": ["The calculation in r²SCAN+rVV10 gave no ordering temperature. The couplings were to be fitted to the energies of collinear orders. 13 runs were made, in cells of up to 24 atoms, of which 8 are left out, for moments that changed their sizes or directions. The k-meshes have 36 to 72 points. That leaves too few to fix the couplings, so there are no values. Spins that turn over or change size with their order don't follow a Heisenberg model.", "The remaining notes are on the crystal's structure and ground state.", "The crystal's relaxation began in space group Amm2 with 6 atoms in the primitive cell, and didn't keep that symmetry.", "Another structure of this formula, one from our own calculations in space group Pm too but with its atoms arranged differently, lies 12 meV per atom below the crystal.", "In r²SCAN+rVV10, a gap as narrow as this crystal's is often half the real one, or less."]}, "run_times": {"this_calculation": ["r²SCAN+rVV10 single point, 21 runs (spin-polarised): from 9 s (12 atoms, 72 k-points) to 2.1 min (24 atoms, 36 k-points) on 16 vCPUs, summing to 11 min."]}}